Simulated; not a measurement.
{"formula": "ZnC8O4F4·4H2O", "space_group": "P-1", "property": "Seebeck coefficient against doping and temperature", "of": {"carriers": "holes"}, "method": {"name": "Boltzmann equation at a constant relaxation time, on HSE06's bands with spin–orbit coupling, as our own script fitted them to its levels and r²SCAN's", "program": "The DFT code and BoltzTraP2 26.3.1", "known_error": "In our only tests with gaps over 1 eV in r²SCAN, on three oxides and TiCoSb, whose gaps reach 2.2 eV, it fell short of all 14 measured coefficients, typically by a third. Our checks add no k-points between the lines that a note describes, so a value can occasionally be off by several times what they show, above all where many bands cross near an edge, as in a supercell."}, "notes": ["Each mass is that of one parabolic band with as many holes and the same conductivity or Seebeck coefficient.", "While one sign of carrier conducts, the coefficient depends on how the relaxation time changes with energy, and not on its length. The second set of values has scattering in proportion to the density of states, which in doped crystals missed measurements by more, nearly always falling short, and sometimes had the wrong sign.", "The highest power factor is sought among the dopings of 10¹⁷ to 10²¹ per cm³ that give the coefficient the carriers' own sign, and leave the Fermi level within 0.5 eV of the gap.", "Doping only moves the Fermi level in the static crystal's bands, which is crude at 10²¹ per cm³. Phonon drag and polarons are left out, and whether the crystal can be so doped or so heated isn't calculated.", "The remaining notes are on the crystal's structure and ground state.", "The gap in r²SCAN+rVV10 is typically 20 to 30% too narrow, by our tests."], "caution": "Some of these results are doubtful; see the notes after them.", "structure": {"cell": {"a": 5.04, "b": 6.481, "c": 8.954, "alpha": 73.26, "beta": 91.04, "gamma": 74.15}, "sites": [["Zn", "1a", 0, 0, 0], ["H", "2i", 0.1604, 0.1773, 0.209], ["H", "2i", 0.1853, 0.5916, 0.0847], ["H", "2i", 0.3138, 0.6596, 0.9277], ["H", "2i", 0.4225, -0.0049, 0.1815], ["C", "2i", 0.1843, 0.3673, 0.7638], ["C", "2i", 0.3421, 0.438, 0.6265], ["C", "2i", 0.3838, 0.3272, 0.513], ["C", "2i", 0.4593, 0.6134, 0.6087], ["O", "2i", 0.0204, 0.5201, 0.8052], ["O", "2i", 0.2283, 0.1586, 0.8269], ["O", "2i", 0.2207, 0.0366, 0.1837], ["O", "2i", 0.2927, 0.6925, 0.0263], ["F", "2i", 0.2669, 0.165, 0.5168], ["F", "2i", 0.4297, 0.7276, 0.7135]], "relaxed_in": "r²SCAN+rVV10", "starting_structure": "a measured one from the Crystallography Open Database"}, "values": {"net_doping_per_cm3": [1e+18, 1e+19, 1e+20, 1e+21], "seebeck_coefficient_microvolt_per_K": {"300 K": [752, 553, 354, 149], "600 K": [766, 567, 368, 160], "900 K": [773, 574, 375, 168]}, "seebeck_coefficient_with_scattering_by_density_of_states_microvolt_per_K": {"300 K": [762, 563, 364, 160], "600 K": [771, 572, 373, 164], "900 K": [781, 583, 384, 177]}, "seebeck_coefficient_by_axis_microvolt_per_K": {"best conducting": {"300 K": [756, 557, 358, 151], "600 K": [766, 568, 368, 159], "900 K": [770, 572, 372, 164]}, "second": {"300 K": [724, 525, 327, 130], "600 K": [766, 568, 369, 166], "900 K": [781, 583, 384, 180]}, "third": {"300 K": [null, null, null, null], "600 K": [null, null, null, null], "900 K": [null, null, null, null]}}, "conductivity_over_relaxation_time_1e18_per_ohm_m_s": {"300 K": [0.0018, 0.018, 0.18, 1.7], "600 K": [0.0013, 0.013, 0.12, 1.1], "900 K": [0.00092, 0.0092, 0.091, 0.81]}, "conductivity_over_relaxation_time_by_axis_1e18_per_ohm_m_s": {"best conducting": {"300 K": [0.0049, 0.049, 0.49, 4.6], "600 K": [0.0034, 0.034, 0.34, 3.1], "900 K": [0.0025, 0.025, 0.25, 2.2]}, "second": {"300 K": [0.00047, 0.0047, 0.046, 0.36], "600 K": [0.00029, 0.0029, 0.029, 0.25], "900 K": [0.00022, 0.0022, 0.022, 0.2]}, "third": {"300 K": [null, null, null, null], "600 K": [null, null, null, null], "900 K": [null, null, null, null]}}, "fermi_level_below_the_valence_band_top_eV": {"300 K": [-0.18, -0.12, -0.06, 0.01], "600 K": [-0.4, -0.28, -0.16, -0.03], "900 K": [-0.62, -0.45, -0.27, -0.07]}, "conductivity_mass_in_electron_masses": {"300 K": [15, 15, 16, 17], "600 K": [23, 23, 23, 25], "900 K": [31, 31, 31, 35]}, "seebeck_mass_in_electron_masses": {"300 K": [7.4, 7.4, 7.3, 6.0], "600 K": [4.1, 4.1, 4.0, 3.3], "900 K": [2.9, 2.9, 2.9, 2.4]}, "highest_power_factor_over_relaxation_time_1e10_W_per_m_K2_s": {"300 K": 4.0, "600 K": 3.0, "900 K": 2.4}, "doping_at_that_power_factor_per_cm3": {"300 K": 6e+20, "600 K": 6e+20, "900 K": 7e+20}, "seebeck_coefficient_at_that_power_factor_microvolt_per_K": {"300 K": 195, "600 K": 204, "900 K": 204}, "gap_of_these_bands_eV": 4.46}, "ground_state": {"method": "r²SCAN+rVV10", "program": "dft", "energy_above_hull_meV_per_atom": 202, "magnetic_order": "none"}, "notes_on_the_results": {"notes": ["The holes are so heavy that they may hop rather than move in bands, which the calculation assumes.", "The bands are r²SCAN's, corrected by a fit to HSE06's own levels at 40 k-points. Near the edges the fit misses a point that is left out of it by about 4 meV, on average.", "The bands have a gap of 4.46 eV, against a gap of 3.55 eV in r²SCAN with spin–orbit coupling.", "Within 0.3 eV of their top, the valence bands have maxima at the zone-boundary point k = (0.5, 0.5, 0) (one valley). Here k is in the reciprocal axes of the conventional cell. Valleys with a barrier of under 15 meV between them count as one. Where two bands cross, the interpolation can make the crossing look like a valley.", "The sums count the calculated bands' states within 1.2 eV of the band edges, with BoltzTraP2's limit on the Fermi function's argument (fd._FD_XMAX) set to 60. For the second set, our script finds the mean squared velocity at each energy in bins of 0.005 meV, on up to eight randomly shifted k-meshes.", "BoltzTraP2 interpolated the bands from 804 k-points that symmetry leaves distinct, and misses further points near the edges by about 1 meV. The crystal's lattice planes lie up to 8.5 Å apart, so each k-point near a band edge was put on a line of 16 across the zone, at right angles to those planes. As a check, the sums were repeated with lines of half as many, and with a Fourier series that is smoother from one line to the next, each time with other random shifts. That changes the given tables of Seebeck coefficients and conductivities by 2% or less, with a coefficient's size taken as at least 86 μV/K and at most 500. The values along an axis are null wherever it conducts under 2% as well as the best, since the fit's errors of a few meV can exceed the bands' own dispersion along it.", "The values without an axis are for grains of all orientations side by side. In so low a symmetry the axes are the conductivity's principal ones, which are found anew at each doping and temperature. It can conduct under 5% as well along the third as it does at best, so the coefficient there is of little use.", "The remaining notes are on the crystal's structure and ground state.", "Its volume ends 8% smaller than in the measured structure from which it began. The calculation leaves out thermal and zero-point expansion."]}, "run_times": {"this_property": ["r²SCAN single point, 2 runs (29 atoms): 6 s (48 k-points) and 15 s (160 k-points) on 16 vCPUs (AMD EPYC).", "r²SCAN single point with band energies, 2 runs (29 atoms, 48 k-points): 8 s (bands at 7 k-points) and 13 s (bands at 101 k-points) on 16 vCPUs (AMD EPYC).", "r²SCAN+SOC single point with band energies, 4 runs (29 atoms, 48 k-points): from 17 s (bands at 8 k-points) to 40 s (bands at 82 k-points) on 16 vCPUs (AMD EPYC), summing to 1.9 min.", "Gaussian-process model of a hybrid's correction to the bands, 3 runs: 1 s each on 4 vCPUs (Intel Xeon), summing to 3 s.", "HSE06+SOC single point with band energies, 2 runs (29 atoms, 18 k-points, light settings): 1.8 min (bands at 18 k-points) and 1.9 min (bands at 12 k-points) on 16 vCPUs (AMD EPYC).", "r²SCAN+SOC single point with band energies, 6 runs (29 atoms, 48 k-points, bands at 119 k-points): 39 s to 3.5 min each on 16 vCPUs (Intel Xeon), summing to 11 min.", "BoltzTraP2, band interpolation and Boltzmann transport, 3 runs (29 atoms, 5 bands): from 8 s (404 irreducible k-points) to 16 s (804 irreducible k-points) on 4 vCPUs (AMD EPYC), summing to 37 s.", "BoltzTraP2, band interpolation and search for valleys (29 atoms, 5 bands, 96 irreducible k-points): 2 s on 4 vCPUs (AMD EPYC).", "Together these used 4.7 vCPU-hours."]}}